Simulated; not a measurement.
{"formula": "AlTa3N4", "space_group": "Pm-3m", "property": "electron–phonon coupling and superconductivity", "method": {"name": "An attempt at harmonic phonons and their coupling to the electrons by linear response in r²SCAN, without spin–orbit coupling", "program": "dft", "known_error": "In our tests, several metals that have been made had an imaginary phonon in PBEsol, and of the 48 that didn't, three had one in r²SCAN."}, "structure": {"cell": {"a": 4.356}, "sites": [["Al", "1a", 0, 0, 0], ["Ta", "3c", 0, 0.5, 0.5], ["N", "1b", 0.5, 0.5, 0.5], ["N", "3d", 0.5, 0, 0]], "relaxed_in": "r²SCAN", "starting_structure": "an ordered model of a disordered alloy, made by putting other elements into a structure from the Materials Project or the Crystallography Open Database and relaxing it with the learned potential PET-OMat"}, "values": {"electron_phonon_coupling_lambda": null, "superconducting_temperature_K": null}, "ground_state": {"method": "r²SCAN", "program": "dft", "energy_above_hull_meV_per_atom": 570, "magnetic_order": "none"}, "notes_on_the_results": {"notes": ["No value is given. In r²SCAN it has an imaginary harmonic phonon, of 28.1i meV at Γ. The crystal may distort, or be held by its atoms' own motion, or the functional may be wrong. Over the three modes of that frequency, N has 78% of the atoms' mean square displacement and Ta 22%. Of the mean square motion between N and its nearest neighbours (Ta and Al), 6% is along the bonds and the rest across them. The run stops at the first phonon past about 2.5i meV, so any that it hadn't reached may be more strongly imaginary. Spin–orbit coupling is left out, which may matter with Ta."]}, "run_times": {"this_property": ["r²SCAN single point, 2 runs (8 atoms): 4 s (108 k-points) and 7 s (1,024 k-points) on 4 vCPUs (AMD EPYC).", "r²SCAN relaxation (8 atoms, 500 k-points, 4 steps): 8 s on 4 vCPUs (AMD EPYC).", "r²SCAN DFPT electron–phonon coupling with its ground state, Boltzmann resistivity and Eliashberg equations, stopped early after an imaginary phonon (8 atoms, 9×9×9 k-mesh, 3×3×3 q-mesh): 2.3 min on 16 vCPUs (AMD EPYC).", "Together these used 39 vCPU-minutes."]}}